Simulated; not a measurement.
{"formula": "CdCO3", "space_group": "R-3c", "property": "the elastic constants, and the bulk, shear and Young's moduli", "method": {"name": "small strains, starting from the crystal as relaxed in optB86b-vdW", "program": "VASP 6.6.1", "run_in": "optB86b-vdW", "as_run": ["VASP strained the relaxed crystal, in optB86b-vdW."], "by_quantity": ["bulk modulus: optB86b-vdW, Hill's mean"], "in_general": "The cell is strained slightly along each independent direction, its atoms are relaxed, and the elastic constants are read from the stresses, in the ground state's own method and magnetic order. The moduli are Hill's means for a dense polycrystal at 0 K. They say how a perfect crystal gives at first, and nothing of when it yields or breaks. Our DFT code, VASP or ABINIT gives the forces and stresses, and our own scripts fit the constants to them. Outside our DFT code they also relax the atoms, and they correct VASP's stress for its cutoff."}, "notes": ["VASP strained the relaxed crystal, in optB86b-vdW."], "structure": {"cell": {"a": 4.974, "c": 16.186}, "sites": [["Cd", "6b", 0, 0, 0], ["C", "6a", 0, 0, 0.25], ["O", "18e", 0.2604, 0, 0.25]], "relaxed_in": "optB86b-vdW", "starting_structure": "a measured one from the Crystallography Open Database"}, "values": {"bulk_modulus_in_GPa": 101, "shear_modulus_in_GPa": 34, "Young's_modulus_in_GPa": 93}, "notes_on_the_results": {"notes": ["Elastic constants in GPa (atoms relaxed under strains of about 1%, x along a and y in the plane of a and b): C₁₁ = 184, C₁₂ = 95.8, C₁₃ = 76.7, C₃₃ = 99.9, C₄₄ = 34.5, C₁₄ = 14.1.", "A polycrystal, by Hill's mean: bulk modulus 101 GPa, shear modulus 34.4 GPa, Young's modulus 92.7 GPa, Poisson's ratio 0.35."]}, "run_times": {"this_calculation": ["The learned potential PET-OMat, finite-difference Hessian to precondition DFT's relaxation, 5 runs (10 atoms): 4 to 5 s each on 4 vCPUs (AMD EPYC), summing to 24 s.", "VASP, optB86b-vdW relaxation in a fixed cell for the elastic constants, 5 runs (10 atoms, 196 k-points): from 75 s (2 steps) to 2.9 min (3 steps) on 16 vCPUs, summing to 10 min.", "Together these used 2.8 vCPU-hours."]}}